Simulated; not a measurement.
{"formula": "CuAu14Si", "space_group": "Amm2", "property": "Mössbauer parameters", "of": {"nucleus": "197Au"}, "method": {"name": "r²SCAN", "program": "dft", "known_error": "Those of linear gold(I) were 11 to 38% too small, and those of square-planar gold(III) up to 1.9 mm/s off, most of all where the measured one is near zero."}, "notes": ["Spin–orbit coupling is left out, which can move the gradients at and beside Au. In our tests it moved some heavy elements' by next to nothing, and Bi's in Bi₂Se₃ by over half."], "caution": "Some of these results are doubtful; see the notes after them.", "values": {"sites": {"Au1": {"isomer_shift_mm_per_s": null, "quadrupole_splitting_mm_per_s": -1.37, "Vzz_1e21_V_per_m2": -12.2, "asymmetry": 0.58, "Vzz_axis": "along c"}, "Au2": {"isomer_shift_mm_per_s": null, "quadrupole_splitting_mm_per_s": 0.73, "Vzz_1e21_V_per_m2": 6.58, "asymmetry": 0.54, "Vzz_axis": "along b"}, "Au3": {"isomer_shift_mm_per_s": null, "quadrupole_splitting_mm_per_s": -0.36, "Vzz_1e21_V_per_m2": -3.36, "asymmetry": 0.34, "Vzz_axis": "at 47° to its shortest bond (to Si)"}, "Au4": {"isomer_shift_mm_per_s": null, "quadrupole_splitting_mm_per_s": -0.64, "Vzz_1e21_V_per_m2": -6.01, "asymmetry": 0.01, "Vzz_axis": "along a"}, "Au5": {"isomer_shift_mm_per_s": null, "quadrupole_splitting_mm_per_s": 1.17, "Vzz_1e21_V_per_m2": 10.3, "asymmetry": 0.63, "Vzz_axis": "at 14° to its shortest bond (to Si)"}, "Au6": {"isomer_shift_mm_per_s": null, "quadrupole_splitting_mm_per_s": -0.77, "Vzz_1e21_V_per_m2": -7.07, "asymmetry": 0.4, "Vzz_axis": "at 75° to its shortest bond (to Au)"}, "Au7": {"isomer_shift_mm_per_s": null, "quadrupole_splitting_mm_per_s": 0.93, "Vzz_1e21_V_per_m2": 8.53, "asymmetry": 0.4, "Vzz_axis": "at 19° to its shortest bond (to Si)"}}}, "structure": {"cell": {"a": 8.715, "b": 7.111, "c": 8.884}, "sites": [["Cu", "2a", 0, 0, 0], ["Au", "2b", 0.5, 0, 0.0155], ["Au", "2b", 0.5, 0, 0.5485], ["Au", "4c", 0.2379, 0, 0.2123], ["Au", "4c", 0.2703, 0, 0.7811], ["Au", "4d", 0, 0.2109, 0.738], ["Au", "4e", 0.5, 0.2191, 0.2842], ["Au", "8f", 0.2168, 0.2102, 0.4965], ["Si", "2a", 0, 0, 0.4037]], "relaxed_in": "r²SCAN", "starting_structure": "a calculated one from the Alexandria database"}, "ground_state": {"method": "r²SCAN", "program": "dft", "energy_above_hull_meV_per_atom": 50, "magnetic_order": "none"}, "notes_on_the_results": {"notes": ["The parameters are for atoms at rest. Velocities are for the γ ray of 77.3 keV. The splitting has the sign of eQVzz, for the ground level's tabulated quadrupole moment Q of +547 mb (Stone, IAEA, INDC(NDS)-0833, 2021). A site's number counts its element's sites in the structure's order.", "At Au1 the isomer shift comes out as −0.57 mm/s.", "At Au2 the isomer shift comes out as −0.40 mm/s.", "At Au3 the isomer shift comes out as −0.04 mm/s.", "At Au3, a coarser mesh of k-points changes the quadrupole splitting by 0.04 mm/s.", "At Au4 the isomer shift comes out as −0.56 mm/s.", "At Au4, a coarser mesh of k-points changes the quadrupole splitting by 0.04 mm/s.", "At Au5 the isomer shift comes out as +0.36 mm/s.", "At Au6 the isomer shift comes out as −0.36 mm/s.", "At Au6, a coarser mesh of k-points changes the quadrupole splitting by 0.05 mm/s.", "At Au7 the isomer shift comes out as +0.12 mm/s.", "By Löwdin's projections in the DFT code, Au1's d orbitals hold 9.78 electrons, and dxy + dx²−y² − (dxz + dyz)/2 − dz² is +0.03, with z along the axis of Vzz; Au5's d orbitals hold 9.71 electrons, and dxy + dx²−y² − (dxz + dyz)/2 − dz² is +0.06, with z along the axis of Vzz; Au7's d orbitals hold 9.73 electrons, and dxy + dx²−y² − (dxz + dyz)/2 − dz² is +0.06, with z along the axis of Vzz. These counts move charge from anions to cations, so they compare only between sites with like neighbours, and to about 0.03 electron. A positive imbalance makes Vzz more positive, but uneven p orbitals, which aren't counted, often outweigh it.", "The isomer shift is against a source in Pt, from the density at the nucleus by a straight line that is fitted to the measured shifts of 12 sites. It misses those by nearly a fifth of their range, so the shift isn't given as a value."]}, "run_times": {"this_property": ["r²SCAN single point with electric field gradients (16 atoms, 768 k-points): 50 s on 16 vCPUs (Intel Xeon).", "r²SCAN single point with electric field gradients on a coarser k-mesh as a check (16 atoms, 360 k-points): 3.2 min on 4 vCPUs (Intel Xeon).", "r²SCAN single point (16 atoms, 360 k-points): 61 s on 16 vCPUs (Intel Xeon).", "Together these used 42 vCPU-minutes."]}}